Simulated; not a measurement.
{"formula": "Cs4As3", "space_group": "Cmcm", "property": "relaxed structure and formation energy", "method": {"name": "r²SCAN+rVV10", "program": "dft", "known_error": "On compounds with a large volume per atom in our tests, it missed measured formation enthalpies by 0.06 eV per atom and volumes by 1.7% on average. Its competing phases and elements may have used any of our builds. Put on one zero, their energies agreed within 0.13 meV per atom in nine of ten, but about one magnetic run in fifty ended in another state."}, "notes": ["A learned potential took the relaxation's first steps, and DFT finished it. No distortion of lower symmetry was looked for, except any that an order of spins or orbitals brings, so the crystal may be unstable against one.", "The hull is built from a list of measured and predicted phases of these elements, in the same method. Most of those were relaxed by a learned potential and then loosely by DFT, which in a few left the potential's cell as it was.", "A label such as Cs1 counts that element's sites, in the structure's order.", "The formation energy is relative to bcc Cs and grey As.", "Our list of phases has no other structure of this formula, so none was compared.", "Its gap is called direct or indirect in the zone of the magnetic cell, which is twice as large as the crystal's primitive cell and folds its bands.", "r²SCAN+rVV10 can choose the wrong magnetic order, or give one to a crystal that really has none."], "caution": "Some of these results are doubtful; see the notes after them.", "values": {"formation_energy_eV_per_atom": -0.602, "energy_above_hull_meV_per_atom": 9, "cohesive_energy_eV_per_atom": 2.36, "band_gap_eV": 0.39, "gap_is_direct": false, "least_direct_gap_eV": 0.43, "density_g_per_cm3": 4.49, "volume_Å3_per_atom": 39.94, "magnetic_order": "antiferromagnetic", "kind_of_order_is_decided_in_this_method": true, "net_moment_μB_per_formula_unit": 0.0, "dimensions_of_bonding": 3, "is_polar": false, "nearest_neighbours_Å": {"As–As": 2.41, "Cs–As": 3.68}, "neighbours": {"Cs1": "4 As at 3.74 Å [CsAs₄ square, angles 82 to 98°]", "Cs2": "7 As (4 at 3.71 and 3 at 3.74 Å)", "Cs3": "6 As at 3.68 to 3.83 Å", "As1": "2 As at 2.41 Å (118° apart) and 7 Cs (3 at 3.74 and 4 at 3.75 Å)", "As2": "1 As at 2.41 Å and 8 Cs at 3.68 to 3.83 Å"}, "lowest_mixture_of_other_formulas": [{"formula": "Cs5As4", "space_group": "C2/m", "share_of_atoms": 0.857, "formation_energy_eV_per_atom": -0.624, "structure_is_by_analogy": true}, {"formula": "Cs2As", "space_group": "Pnma", "share_of_atoms": 0.143, "formation_energy_eV_per_atom": -0.535, "structure_is_by_analogy": true}], "energy_above_that_mixture_meV_per_atom": 9}, "structure": {"cell": {"a": 5.648, "b": 12.379, "c": 15.997}, "sites": [["Cs", "4a", 0, 0, 0], ["Cs", "4c", 0, 0.0249, 0.25], ["Cs", "8f", 0, 0.3136, 0.1122], ["As", "4c", 0, 0.723, 0.25], ["As", "8f", 0, 0.377, 0.6207]], "relaxed_in": "r²SCAN+rVV10", "before_relaxation": {"source": "a calculated one, made by putting other elements into a structure from the Materials Project or the Crystallography Open Database and relaxing it with the learned potential PET-OMat", "space_group": "Cmcm", "cell": {"a": 5.655, "b": 12.948, "c": 16.615}, "sites": [["Cs", "4a", 0, 0, 0], ["Cs", "4c", 0, 0.0103, 0.25], ["Cs", "8f", 0, 0.2978, 0.1122], ["As", "4c", 0, 0.7055, 0.25], ["As", "8f", 0, 0.3937, 0.6239]]}}, "notes_on_the_results": {"notes": ["In r²SCAN+rVV10, a gap as narrow as this crystal's is often half the real one, or less."]}, "run_times": {"relaxation_and_ground_state": ["The learned potential PET-MAD, first guess at the structure, which DFT may not use (14 atoms): 14 s on 4 vCPUs (AMD EPYC).", "r²SCAN+rVV10 single point, 9 runs: from 20 s (14 atoms, 16 k-points, spin-polarised) to 87 s (14 atoms, 80 k-points, spin-polarised, light settings) on 4 vCPUs (Intel Xeon), summing to 7.8 min.", "r²SCAN+rVV10 single point, 2 runs (28 atoms, spin-polarised, light settings): 3 s (40 k-points) and 4 s (48 k-points) on one H100 GPU.", "r²SCAN+rVV10 relaxation, 2 runs (14 atoms): 83 s (80 k-points, spin-polarised, 7 steps) and 84 s (160 k-points, 5 steps) on 4 vCPUs (Intel Xeon 6975P-C).", "r²SCAN+rVV10 relaxation, 2 runs (14 atoms, spin-polarised, 2 steps): 30 s (192 k-points) and 89 s (160 k-points) on 16 vCPUs (AMD EPYC).", "r²SCAN+rVV10 relaxation (28 atoms, 96 k-points, spin-polarised, 4 steps): 7 s on one H100 GPU.", "r²SCAN+rVV10 single point with band energies, 2 runs (28 atoms, 96 k-points, spin-polarised): 7 s (bands at 51 k-points) and 7 s (bands at 74 k-points) on one H100 GPU.", "Together these used 75 vCPU-minutes and 29 s of an H100."]}}